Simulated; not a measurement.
{"film": "amorphous InGaZnO₄ of low density (5.53 g/cm³)", "defect": "one added H", "method": "Plane-wave PAW DFT in VASP 6.6.1, with the potentials In_d, Ga_d_GW, Zn, O and H, at 450 eV, in a periodic amorphous cell of about 72 metal atoms, made self-consistent at the one k-point (¼, ¼, ¼). Each run begins with a rough one in PBEsol, which in a charged cell gives a BRMIX warning, as it starts from neutral atoms. Every run is a single point at a structure that r²SCAN relaxed in our DFT code, in a cell that a learned potential had quenched. A defect's structure is a minimum from a search about one site. It needn't be the lowest there, nor its charge the stable one. The cell has one defect for about 100 O, and a uniform background cancels any charge. Its O are matched to the perfect film's by the least movement, which also names any vacant site, and a distance from the defect is from the nearest of that site and its H. r²SCAN and LAK are meta-GGAs, and HSE06 is a screened hybrid. A shift is a core electron's binding energy, as XPS sees it, less its element's mean in the perfect cell. An initial-state shift has no hole, and is that of the depth of r²SCAN's 1s level, for the metals too. A shift with the hole comes from the cost in total energy of taking an electron from one atom's O 1s, In 3d, Ga 2p or Zn 2p shell and out of the cell, while the valence electrons relax, without spin, and the atoms and the other core electrons are held. That cost less the 1s level's depth is set against its mean over eight O, or two atoms of that metal, drawn at random from the perfect cell, and the difference is added to the initial-state shift. A defect's cell is aligned with the perfect one on the levels of the half of the atoms that lie furthest from the defect. The atoms described are any hydroxyl's O, the nearest metal to any H on metal and, where electrons are trapped, the nearby metal or pair of metals whose spheres gain most s electrons in r²SCAN. Beside an H, those must also match the metals that hold the electrons in our DFT code. If that leaves no O or no metal, the most changed one is added, which is that within 4 Å whose 1s level the defect moves most, up or down. In, Ga and Zn count as bonded to O within 2.65, 2.35 and 2.5 Å, and to H within 2.45, 2.2 and 2.25, and H to O within 1.3.", "film's_making": "The film is modelled by 8 cubic, periodic and stoichiometric cells of 168 atoms, with no surface and no hydrogen of their own. A learned potential cooled each from a melt, at 10 K/ps from 1,900 to 700 K, in a swollen box that it then released, which left it less dense, with wider voids. r²SCAN relaxed the cells to zero pressure, though a cube keeps a shear stress of about 1 GPa, and aged them: it put a vacancy (neutral, and +2) or a proton at each O, or a hydride beside each metal atom, relaxed, undid that and relaxed again, and kept any form that was over 0.04 eV lower with no O–O or metal–metal bond. A wider search can still find lower ones. A sputtered or ALD film isn't made so, and its structure may differ.", "known_errors": "An initial-state shift can have the wrong sign beside a defect: in our first 450 or so defects, r²SCAN's hole added 0.4 to 1.0 eV at a hydroxyl, and took 0.3 to 1.0 eV from a metal with trapped electrons, 0.2 ± 0.1 from a hydride's metal and 0.1 ± 0.2 from an O beside a vacancy. Beside a charged defect that was alone, with no free carriers, the shifts would be roughly 0.2 eV higher for each positive charge and lower for each negative one, which can be 100% of them, and that isn't added. The few drawn atoms leave the zero of the shifts with a hole unsure by about 0.04 eV, or 8% of a shift of 0.5 eV. In five defects' cells, a cutoff of 600 eV or four k-points moved r²SCAN's shifts by at most 0.01 eV, or 2% of their mean size. Between gases, such shifts were within about 5% of those of PySCF with all electrons, though each metal had only two or three gases. No larger cell was tried, and no second code has repeated a film.", "lab_check": "Against hydroxyls' measured O 1s shifts in eight crystalline hydroxides and oxyhydroxides, r²SCAN's were 14% (0.16 eV) off on average, mostly too small, which passes our bar of 25%. LAK's and HSE06's were 12% off. In amorphous InGaZnO₄, ZnGa₂O₄ and ZnAl₂O₄, seven separations of O 1s from a metal's line, less the same in that metal's own oxide, were 92% (0.23 eV) off in r²SCAN, which misses that bar, though the sources themselves scatter by 0.1 to 0.3 eV. The shifts of metal–metal bonds in GaSe and InSe had the right sign and were 33% too small, but are too few for a test. No shift at a vacancy or a hydride was checked.", "series": "XPS shifts: added H atoms in amorphous InGaZnO₄ of low density (5.53 g/cm³)", "cell": {"name": "cell 2, site 153", "atoms_with_no_defect": "In24 Ga24 Zn24 O96", "side_Å": 12.94, "film's_density_g/cm³": 5.53}, "charge": "+1", "hydrogen_is": "a hydroxyl", "atoms_within_4_Å_of_the_defect_or_described_below,_by_their_numbers_in_this_cell,_xyz_in_Å": "H 168: 0.00 0.00 0.00; O 90: -0.55 0.78 -0.19; O 136: 0.84 -1.62 1.26; Ga 34: -0.41 1.86 1.35; Zn 50: -2.31 0.10 -1.10; Zn 54: -0.05 1.91 -1.91; O 163: 1.31 1.54 1.96; O 108: -2.08 -1.75 -0.84; O 129: 2.81 -0.06 -0.69; Ga 40: 2.56 -1.24 0.69; In 22: -1.14 -2.85 0.67; O 88: 1.03 0.66 -2.97; O 153: -1.51 -1.55 2.55; O 114: -1.85 1.56 2.37; Ga 33: 2.37 -0.50 -2.41; Ga 28: 0.32 -1.49 3.07; O 130: -1.77 0.94 -2.83; O 80: 1.53 3.13 -1.03; O 111: -0.05 3.66 1.07; O 93: 0.01 -2.03 -3.25", "atoms": [{"line": "O 1s of atom 90", "is": "a hydroxyl's O", "neighbours_(and_how_many_O_each_metal_has)": "Ga at 1.88 Å (4 O), Zn at 2.09 Å (4 O), Zn at 2.12 Å (5 O); H at 0.976 Å", "from_the_defect_Å": 0.98, "in_the_perfect_film": "Ga at 1.77 Å (4 O), Zn at 1.91 Å (4 O), Zn at 1.94 Å (5 O)", "moved_from_there_Å": 0.11, "initial-state_shift_in_r²SCAN_eV": 1.78, "of_which_the_change_from_the_perfect_film_eV": 2.37, "shift_with_the_hole_eV": {"r²SCAN": 2.58, "LAK": 2.68, "HSE06": 2.64}}, {"line": "Ga 2p of atom 34", "is": "the most changed metal within 4 Å", "neighbours": "O at 1.79, 1.85, 1.86 and 1.88 Å; nearest metal Ga at 2.99 Å", "from_the_defect_Å": 2.33, "in_the_perfect_film": "O at 1.77, 1.82, 1.87 and 1.92 Å; nearest metal In at 3.04 Å", "moved_from_there_Å": 0.14, "initial-state_shift_in_r²SCAN_eV": 0.51, "of_which_the_change_from_the_perfect_film_eV": 0.77, "shift_with_the_hole_eV": {"r²SCAN": 0.62, "LAK": 0.6, "HSE06": 0.64}}], "other_atoms_within_4_Å": {"columns": "the atom (and its neighbours), its distance from the defect in Å, its initial-state shift in r²SCAN, and the change in that from the perfect film, in eV", "rows": ["O 136 (InGa2) 2.21 0.41 0.20", "Zn 50 (4 O) 2.56 -0.01 0.63", "Zn 54 (5 O) 2.70 0.12 0.67", "O 163 (InGa2) 2.82 0.24 0.24", "O 108 (In2Zn) 2.84 -0.26 0.23", "O 129 (Ga2Zn) 2.89 0.36 0.10", "Ga 40 (4 O) 2.93 0.11 0.04", "In 22 (6 O) 3.14 0.17 0.08", "O 88 (InGaZn2) 3.21 0.37 0.17", "O 153 (InGa2Zn) 3.34 0.23 0.04", "O 114 (InGaZn) 3.38 0.43 0.27", "Ga 33 (4 O) 3.42 0.22 0.07", "Ga 28 (4 O) 3.42 0.44 0.06", "O 130 (InGaZn2) 3.47 0.55 0.36", "O 80 (InGa2Zn) 3.63 0.34 0.16", "O 111 (InGa2Zn) 3.81 0.67 0.25", "O 93 (In2Ga) 3.83 -0.35 0.06"]}, "initial-state_shifts_in_r²SCAN_of_the_cell's_95_O_other_than_a_hydroxyl's": {"mean_change_from_the_perfect_film_of_the_11_within_4_Å_eV": 0.19, "greatest_eV": {"here": 0.82, "at_the_same_sites_in_the_perfect_film": 0.8}, "number_over_+0.8_eV": {"here": 1, "at_the_same_sites_in_the_perfect_film": 1}}, "rough_addition_to_the_shifts_beside_the_defect_if_it_were_alone,_with_no_background_or_free_carriers,_as_a_point_charge_in_the_film's_calculated_static_permittivity_eV": 0.23, "mean_seconds_for_one_hole_on_16_vCPUs,_with_the_last_two_starting_from_r²SCAN's_orbitals": {"the start in PBEsol": 234, "r²SCAN": 432, "LAK": 514, "HSE06": 2638}, "run_times": ["r²SCAN ground state, with core levels and field gradients, in VASP, 2 runs (168 to 169 atoms): 457 to 1,280 s each on 16 vCPUs (Intel Xeon).", "single points with a core hole in r²SCAN, then LAK, then HSE06, in VASP, 2 runs (169 atoms): 2,973 to 4,667 s each on 16 vCPUs (AMD EPYC).", "LAK ground state, with core levels and field gradients, in VASP (169 atoms): 805 s on 16 vCPUs (AMD EPYC).", "HSE06 ground state, with core levels and field gradients, in VASP (169 atoms): 3,262 s on 16 vCPUs (AMD EPYC)."]}